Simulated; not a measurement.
{"formula": "CdZnO2", "space_group": "P3m1", "property": "Bader charges", "method": {"name": "r²SCAN, with Bader's analysis of the density", "program": "our DFT code", "known_error": "In our tests on over 100 crystals, our DFT code's and VASP's mean charges of an element differed by 0.01 e in the median, and by about 0.3 e at most, in perchlorates, where our DFT code's match a calculation with all the electrons."}, "notes": ["A Bader charge is not an oxidation state: in a salt it's usually smaller, and in an alloy it also counts how the atoms share the space.", "Our own script averages the atoms' charges, and gives any maximum of the density on a bond between two like atoms of a non-metal or metalloid to those atoms.", "The remaining notes are on the crystal's structure and ground state.", "The gap of an oxide of Zn, Cd, In or tetravalent Sn in r²SCAN is often half the real one."], "caution": "The crystal's structure or ground state is in some doubt; see the notes after the results.", "structure": {"cell": {"a": 3.309, "c": 5.416}, "sites": [["Cd", "1a", 0, 0, 0], ["Zn", "1b", "1/3", "2/3", 0.4605], ["O", "1b", "1/3", "2/3", 0.8081], ["O", "1c", "2/3", "1/3", 0.3138]], "relaxed_in": "r²SCAN", "starting_structure": "a calculated one from the Alexandria database"}, "values": {"mean_charges_e": {"Cd": 1.26, "Zn": 1.25, "O": -1.26}, "mean_basin_volumes_Å3": {"Cd": 14.1, "Zn": 11.0, "O": 13.1}}, "ground_state": {"method": "r²SCAN", "program": "our DFT code", "energy_above_hull_meV_per_atom": 110, "magnetic_order": "none"}, "notes_on_the_results": {"notes": ["The remaining notes are on the crystal's structure and ground state.", "Another structure of this formula, one from Alexandria in space group Pna2_1, lies 69 meV per atom below the crystal."]}, "run_times": {"this_property": ["Our DFT code, r²SCAN single point with Bader charges (4 atoms, 847 k-points): 8 s on 4 vCPUs (Intel Xeon)."]}}